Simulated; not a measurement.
{"formula": "Ag2ZnZr2F14", "space_group": "C2/m", "property": "magnetic ground state among collinear orders", "method": {"name": "r²SCAN", "program": "dft", "known_error": "On insulators without a U in our tests, it told rightly whether a magnet has a net moment or is an antiferromagnet in 124 of 135, missed measured ordered moments by 0.4 μB on average, and gave an order to 9 of 22 that really have none. Its competing phases and elements may have used any of our builds. Put on one zero, their energies agreed within 0.13 meV per atom in nine of ten, but about one magnetic run in fifty ended in another state."}, "notes": ["The moments are spins alone, and a site's is that within a sphere whose radius is about 0.4 of its atom's shortest bond.", "A label such as F4 counts that element's sites, in the structure's order.", "A crystal with this formula and space group has been made, but this one began from another, predicted structure, and needn't have the same arrangement of atoms."], "caution": "Some of these results are doubtful; see the notes after them.", "values": {"magnetic_order": "antiferromagnetic", "kind_of_order_is_decided_in_this_method": true, "net_moment_μB_per_formula_unit": 0.0, "site_moments_μB": {"Ag": [0.47, -0.47], "F4": [0.05, -0.05], "F6": [0.06, -0.06]}, "list_of_orders": [{"order": "spins opposed in all of the bridged Ag–Ag pairs at 4.01 Å, half of the other Ag–Ag pairs at 4.02 Å, all of the Ag–Ag pairs at 5.91 Å and all at 7.86 Å", "energy_meV_per_magnetic_atom": -59}, {"order": "the ground state's order (spins opposed in all of the bridged Ag–Ag pairs at 4.01 Å, half of the other Ag–Ag pairs at 4.02 Å, none of the Ag–Ag pairs at 5.91 Å and all at 7.86 Å)", "energy_meV_per_magnetic_atom": -59}, {"order": "spins opposed in all of the bridged Ag–Ag pairs at 4.01 Å, half of the other Ag–Ag pairs at 4.02 Å, none of the Ag–Ag pairs at 5.91 Å and none at 7.86 Å", "energy_meV_per_magnetic_atom": -59}, {"order": "no moments", "energy_meV_per_magnetic_atom": 0}]}, "structure": {"cell": {"a": 9.022, "b": 6.643, "c": 9.157, "beta": 91}, "sites": [["Ag", "4i", 0.1915, 0, 0.3881], ["Zn", "2a", 0, 0, 0], ["Zr", "4i", 0.392, 0, 0.7947], ["F", "2b", 0, 0.5, 0], ["F", "2c", 0, 0, 0.5], ["F", "4i", 0.1926, 0, 0.8866], ["F", "4i", 0.4011, 0, 0.2872], ["F", "8j", 0.0846, 0.202, 0.1428], ["F", "8j", 0.1835, 0.32, 0.3796]], "relaxed_in": "r²SCAN", "starting_structure": "a calculated one from the Alexandria database"}, "ground_state": {"method": "r²SCAN", "program": "dft", "energy_above_hull_meV_per_atom": 7}, "notes_on_the_results": {"notes": ["By their coarse meshes of k-points, the list's energies can be several meV off.", "Spins are opposed in 2/3 of the Ag–Ag pairs at 4.04 Å and in half at 5.60 Å. The spins form (110) layers 2.0 to 3.3 Å apart, two up and two down. The pairs that F bridges at over 140° are Ag–F–Ag at 4.05 Å (180°), all opposed.", "This is the lowest state found from 15 collinear starts. The list's distances and energies, per Ag, are from rougher runs with fewer k-points, on the structure relaxed from parallel spins. With the two compared states relaxed and with the full k-points, this state lies 62 meV per Ag below the state without moments. The list leaves out further states, from −55 up.", "Without a U, the gap in r²SCAN of a compound with moments on an open d shell can be several times too narrow."]}}